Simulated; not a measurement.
{"formula": "NdPuZn2Sb2O2", "space_group": "P4mm", "property": "relaxed structure and formation energy", "method": {"name": "r²SCAN", "program": "our DFT code", "known_error": "On layered and molecular crystals in our tests, it missed measured formation enthalpies by 0.09 eV per atom on average, and without dispersion forces made volumes 4% too large."}, "notes": ["A learned potential took the relaxation's first steps, and DFT finished it. No distortion of lower symmetry was looked for, except any that an order of spins or orbitals brings, so the crystal may be unstable against one.", "The hull is built from a list of measured and predicted phases of these elements, in the same method. Most of those were relaxed by a learned potential and then loosely by DFT, which in a few left the potential's cell as it was.", "The density takes Pu's mass number as 244.", "A label such as Sb1 counts that element's sites, in the structure's order.", "Our list of phases has no other structure of this formula, so none was compared.", "Nd is calculated as trivalent, with its 4f electrons held in the core, so their moment and levels are left out. Its PAW file is pslibrary's, regenerated with an added f projector that was set by agreement with VASP.", "Holding 4f in the core leaves false steps in formation energy from one lanthanide to the next. In our tests against measurement, and relative to La₂O₃, the sesquioxides in plain r²SCAN are bound too weakly by 0.4 eV for each Pr, 0.25 for Nd and 0.1 for Sm, and too strongly by up to 0.1 for Tb to Er and 0.2 for Tm. Gd's and Lu's, with 4f in the valence, are 0.15 and 0.2 too weak on that scale. The steps are smaller in alloys. The energy above the hull mostly cancels these steps. A frozen 4f shell overstates the lanthanides' contraction. In our r²SCAN tests against measured cells, insulators' volumes were typically 2% too large with Pr or Nd and 1 to 2% too small with Dy to Tm, against 0.5% too large with Y, La or Lu.", "A partly filled 5f shell has several states in r²SCAN, and a calculation can end in one that is up to 0.1 eV per atom above the lowest, with another gap and another ranking of the magnetic orders.", "The moments on plutonium are the spins alone, without the orbital moment, which opposes the spin and is usually as large or larger. The real moments on plutonium, and their order, may be quite different, or they may vanish. With five 5f electrons plutonium's real moment is about 1 μB at most, and with six it is zero, so a larger spin here doesn't mean a larger real moment.", "Plutonium has no stable isotope, so this crystal is radioactive.", "The formation energy isn't corrected for spin–orbit coupling.", "r²SCAN can choose the wrong magnetic order, or give one to a crystal that really has none."], "structure": {"cell": {"a": 4.163, "c": 9.534}, "sites": [["Nd", "1a", 0, 0, 0], ["Pu", "1b", 0.5, 0.5, 0.2345], ["Zn", "2c", 0.5, 0, 0.6203], ["Sb", "1a", 0, 0, 0.4404], ["Sb", "1b", 0.5, 0.5, 0.805], ["O", "2c", 0.5, 0, 0.1223]], "relaxed_in": "r²SCAN", "before_relaxation": {"source": "a calculated one from the Open Quantum Materials Database", "space_group": "P4mm", "cell": {"a": 4.162, "c": 9.581}, "sites": [["Nd", "1a", 0, 0, 0], ["Pu", "1b", 0.5, 0.5, 0.2399], ["Zn", "2c", 0.5, 0, 0.6185], ["Sb", "1a", 0, 0, 0.4328], ["Sb", "1b", 0.5, 0.5, 0.8021], ["O", "2c", 0.5, 0, 0.1168]]}}, "values": {"formation_energy_eV_per_atom": -1.755, "energy_above_hull_meV_per_atom": 7, "band_gap_eV": 0.34, "gap_is_direct": false, "least_direct_gap_eV": 0.35, "density_g_per_cm3": 7.99, "volume_Å3_per_atom": 20.65, "magnetic_order_without_4f_moments": "antiferromagnetic", "kind_of_order_is_decided_in_this_method": true, "net_moment_without_4f_moments_μB_per_formula_unit": 0.0, "dimensions_of_bonding": 2, "is_polar": true, "nearest_neighbours_Å": {"Pu–O": 2.34, "Nd–O": 2.39, "Zn–Sb": 2.7}, "neighbours": {"Nd": "4 O at 2.39 Å, 4 Sb at 3.48 Å and 4 Pu at 3.70 Å", "Pu": "4 O at 2.34 Å, 4 Sb at 3.54 Å and 4 Nd at 3.70 Å [1 more Sb at 4.09 Å]", "Zn": "4 Sb (2 at 2.70 and 2 at 2.73 Å) and 4 Zn at 2.94 Å", "Sb1": "4 Zn at 2.70 Å", "Sb2": "4 Zn at 2.73 Å and 4 Nd at 3.48 Å", "O": "2 Pu at 2.34 Å and 2 Nd at 2.39 Å [OPu₂Nd₂ tetrahedron, angles 103 to 126°]"}, "lowest_mixture_of_other_formulas": [{"formula": "NdZnSbO", "space_group": "P4/nmm", "share_of_atoms": 0.471, "formation_energy_eV_per_atom": -1.846, "structure_is_from": "the Materials Project"}, {"formula": "Pu2SbO2", "space_group": "I4/mmm", "share_of_atoms": 0.29, "formation_energy_eV_per_atom": -2.652, "structure_is_by_analogy": true}, {"formula": "ZnSb2", "space_group": "P2_1/c", "share_of_atoms": 0.112, "formation_energy_eV_per_atom": -0.097, "structure_is_by_analogy": true}, {"formula": "NdZn13", "space_group": "Fm-3c", "share_of_atoms": 0.102, "formation_energy_eV_per_atom": -0.228, "structure_is_by_analogy": true}, {"formula": "Pu5O9", "space_group": "P-1", "share_of_atoms": 0.026, "formation_energy_eV_per_atom": -3.558, "structure_is_by_analogy": true}], "energy_above_that_mixture_meV_per_atom": 7}, "notes_on_the_results": {"notes": ["Through its 4 O, Nd shares edges with 4 Pu, and corners with 4 Nd (Nd–O–Nd 121°). Through its 4 O, Pu shares edges with 4 Nd, and corners with 4 Pu (Pu–O–Pu 126°). That count leaves out Zn and Sb.", "The strongest bonds, judged by their lengths, form layers, and the shortest contact between those is Pu–Sb at 3.54 Å.", "The formation energy is relative to double hcp Nd, distorted δ-Pu (not its usual form, antiferromagnetic in r²SCAN, unlike the real metal), hcp Zn, rhombohedral Sb and O₂ molecules.", "Its gap is called direct or indirect in the zone of the magnetic cell, which is twice as large as the crystal's primitive cell and folds its bands. r²SCAN puts the filled 5f levels of plutonium too high and the empty ones too low, so the real gap may be much wider than r²SCAN's. Spin–orbit coupling, which is left out, splits the 5f bands of plutonium, and may change the band gap markedly.", "In VASP's r²SCAN it has no gap with spin–orbit coupling, as the valence and conduction bands overlap by at least 0.12 eV. That doesn't show what the gap in our DFT code's r²SCAN would be with the coupling."]}, "run_times": {"relaxation_and_ground_state": ["The learned potential PET-OMat, first guess at the structure, which DFT may not use (8 atoms): 7 s on 4 vCPUs (Intel Xeon).", "Our DFT code, r²SCAN single point, 11 runs (spin-polarised): from 28 s (16 atoms, 36 k-points, light settings) to 3.6 min (16 atoms, 128 k-points) on 4 vCPUs (Intel Xeon), summing to 12 min.", "Our DFT code, r²SCAN relaxation (8 atoms, 147 k-points, spin-polarised, 8 steps): 89 s on 16 vCPUs (Intel Xeon).", "Our DFT code, r²SCAN single point with band energies, 3 runs (16 atoms, 128 k-points, spin-polarised): from 67 s (bands at 31 k-points) to 95 s (bands at 59 k-points) on 16 vCPUs (Intel Xeon), summing to 3.8 min."]}}